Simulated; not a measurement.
{"formula": "K14Cd9Tl21", "space_group": "P-62m", "property": "orbital make-up of the electronic states", "method": {"name": "r²SCAN, with Löwdin's projections of the states", "program": "our DFT code", "known_error": "In our tests on 61 crystals, our DFT code and VASP agreed within 0.05 eV on a centre and 1 point on a share nine times in ten, but another choice of orbitals often changes a share by 10 to 60% of itself, and typically moves a centre by 0.1 eV, or by 0.3 for an early metal's d and 0.7 for a metal's p."}, "notes": ["Our DFT code projects the states on free atoms' orbitals, made orthogonal by Löwdin's method, and our own script averages over energy, so counts and shares are approximate.", "A shell's centre is the mean energy of the middle 80% of its filled states, over all its element's atoms, and its marks are the means around their 10% and 90% points. Its count includes its share of the bonds, so a formally empty shell has one too.", "In our tests against measurement (in arXiv:1505.05245 and arXiv:2007.11150), r²SCAN put the d states of Zn and Cd 1.6 to 3.2 eV too high.", "Energies are from the Fermi level, and states are counted down to −17 eV. A shell may have gaps between its marks, so its centre is a mean and needn't be a level. Weight in a distant band can pull a mark far out, and the centre too.", "Densities of states are of both spins, and are converged to about 5%, except beside narrow peaks and in dips. Those at the Fermi level are averaged over about 0.1 eV, so beside a steep edge they take in its tail.", "The empty d shell of K isn't projected on, though those of Ca, Sr and Ba are. So the other atoms' figures take in part of that weight, and can read up to about a fifth higher than they would beside one of those three.", "The rest of the states lies in shells that aren't named, such as most elements' outer s, or in no orbital, as between the atoms. Most metals' empty p shells aren't projected on, so their neighbours' counts and shares take in part of that weight.", "These states are calculated without spin–orbit coupling, which would split Tl 6p."], "structure": {"cell": {"a": 9.992, "c": 17.378}, "sites": [["K", "2c", "1/3", "2/3", 0], ["K", "6i", 0.2521, 0, 0.3226], ["K", "6i", 0.6122, 0, 0.1856], ["Cd", "3g", 0.8353, 0, 0.5], ["Cd", "6k", 0.172, 0.4736, 0.5], ["Tl", "2e", 0, 0, 0.1518], ["Tl", "3f", 0.7768, 0, 0], ["Tl", "4h", "1/3", "2/3", 0.337], ["Tl", "6i", 0.2929, 0, 0.0936], ["Tl", "6i", 0.6024, 0, 0.3917]], "relaxed_in": "r²SCAN", "starting_structure": "a calculated one from the Materials Project"}, "values": {"filled_shells": {"K 3p": {"electrons_per_atom": 6.0, "centre_eV": -15.75, "lower_mark_eV": -15.9, "upper_mark_eV": -15.6}, "Cd 4d": {"electrons_per_atom": 10.0, "centre_eV": -9.17, "lower_mark_eV": -9.6, "upper_mark_eV": -8.8}, "Tl 6s": {"electrons_per_atom": 1.6, "centre_eV": -6.25, "lower_mark_eV": -8.8, "upper_mark_eV": -3.5}, "Tl 6p": {"electrons_per_atom": 2.1, "centre_eV": -2.24, "lower_mark_eV": -7.4, "upper_mark_eV": -0.5}}, "states_at_the_fermi_level_per_eV_per_atom": 0.17, "mean_states_per_eV_per_atom_in_ranges_from_the_fermi_level": {"−1.5 to 0 eV": 0.48, "−0.3 to 0 eV": 0.2, "0 to 0.3 eV": 0.18, "0 to 1.5 eV": 0.45}, "shares_at_the_fermi_level_percent": {"Tl 6p": 75, "Tl 6s": 3, "Cd 4d": 1, "the rest": 21}, "states_at_the_fermi_level_per_eV_per_atom_of_its_element": {"Cd 4d": 0.006, "Tl 6s": 0.011, "Tl 6p": 0.26}}, "ground_state": {"method": "r²SCAN", "program": "our DFT code", "energy_above_hull_meV_per_atom": 0, "magnetic_order": "none"}, "notes_on_the_results": {"notes": ["Within 1.5 eV of the Fermi level the density of states, per eV and atom and averaged over about 0.1 eV, is highest (0.74) at −1.35 eV. It stays above half of that from −1.78 to −0.48 eV, which reaches beyond those 1.5 eV. Within 1.5 eV of the Fermi level it is lowest (0.12) at +0.10 eV.", "The remaining notes are on the crystal's structure and ground state.", "Spin–orbit coupling takes the ground state's density of states at the Fermi level from 0.17 to 0.32 per eV per atom."]}, "run_times": {"this_property": ["Our DFT code, r²SCAN single point with density of states (44 atoms, 48 k-points, 256-point k-mesh for the density of states): 7.2 min on 16 vCPUs (Intel Xeon)."]}}